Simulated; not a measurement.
{"formula": "Cs3LiPu2S6", "space_group": "C2/m", "property": "band gap", "method": {"name": "HSE06, without phonons or spin–orbit coupling", "program": "dft", "known_error": "We have no test on such magnets, and in our tests on four magnetic dioxides of actinides HSE06 missed the measured gap by 0.3 eV on average."}, "notes": ["The least direct gap is taken within one spin.", "Spin–orbit coupling, which is left out, splits a partly filled f shell, and may change this gap markedly.", "Coordinates of k are in the reciprocal axes of the conventional cell.", "The remaining notes are on the crystal's structure and ground state.", "A partly filled 5f shell has several states in r²SCAN, and a calculation can end in one that is up to 0.1 eV per atom above the lowest, with another gap and another ranking of the magnetic orders.", "r²SCAN puts the filled 5f levels of plutonium too high and the empty ones too low, so the real gap may be much wider than r²SCAN's.", "r²SCAN+rVV10 can choose the wrong magnetic order, or give one to a crystal that really has none."], "caution": "The crystal's structure or ground state is in some doubt; see the notes after the results.", "values": {"band_gap_eV": 1.73, "gap_type": "indirect", "valence_top_at": "zone-boundary point k = (0.5, 0.5, 0)", "conduction_bottom_at": "Γ", "least_direct_gap_eV": 1.83, "least_direct_gap_at": "Γ", "band_gap_with_spin_orbit_eV": null}, "structure": {"cell": {"a": 7.011, "b": 12.291, "c": 8.286, "beta": 106.42}, "sites": [["Cs", "2a", 0, 0, 0], ["Cs", "4g", 0, 0.3429, 0], ["Li", "2d", 0, 0.5, 0.5], ["Pu", "4h", 0, 0.1669, 0.5], ["S", "4i", 0.2112, 0, 0.6755], ["S", "8j", 0.2363, 0.3235, 0.6835]], "relaxed_in": "r²SCAN+rVV10", "starting_structure": "a calculated one from the Alexandria database"}, "ground_state": {"method": "r²SCAN+rVV10", "program": "dft", "energy_above_hull_meV_per_atom": 29, "band_gap_eV": 0.64, "band_gap_with_spin_orbit_eV": 0.51, "magnetic_order": "ferromagnetic", "kind_of_order_is_decided_in_this_method": false}, "notes_on_the_results": {"notes": ["Both edges belong to the majority spin.", "HSE06 with spin–orbit coupling isn't set up here for magnets. The change that the coupling makes in r²SCAN+rVV10 would leave a gap of 1.60 eV, but what it does to this partly filled shell there needn't hold in HSE06.", "The remaining notes are on the crystal's structure and ground state.", "The ground state's moments on plutonium are the spins alone, without the orbital moments that spin–orbit coupling brings. The real moments on plutonium, and their order, may be quite different, or they may vanish.", "The magnetic order is undecided, since an order that lay near or below parallel spins in rougher runs has no final run on this structure.", "A distortion to a lower symmetry strains the crystal by up to 0.8% and shifts atoms by up to 0.01 Å, which is averaged out in the structure that is given."]}, "run_times": {"this_property": ["HSE06 single point with band energies, 2 runs (12 atoms, 3×3×3 k-mesh, bands at 7 k-points, spin-polarised): 15 to 29 min each on 16 vCPUs (Intel Xeon).", "PBEsol+U single point, 2 runs (12 atoms, 8 k-points, spin-polarised): 18 s to 3.4 min each on 4 vCPUs (Intel Xeon).", "PBEsol+U search for the lowest filling of the orbitals (12 atoms, 8 k-points, spin-polarised, light settings): 3.8 min on 4 vCPUs (Intel Xeon).", "Together these used 12 vCPU-hours."]}}